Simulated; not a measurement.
{"formula": "AuGaSb", "space_group": "P-1", "property": "relaxed structure and formation energy", "method": {"name": "r²SCAN", "program": "our DFT code", "known_error": "On compounds other than oxides and halides in our tests, it missed measured formation enthalpies by 0.06 eV per atom and volumes by 1.6% on average. Its competing phases and elements may have used any of our builds. Put on one zero, their energies agreed within 0.13 meV per atom in nine of ten, but about one magnetic run in fifty ended in another state."}, "notes": ["A learned potential took the relaxation's first steps, and DFT finished it. No distortion of lower symmetry was looked for, except any that an order of spins or orbitals brings, so the crystal may be unstable against one.", "The values with spin–orbit coupling rest on a further run, with no atom moved. All the others leave it out. In our tests on six compounds, our DFT code and VASP differed by 0.01 eV per atom on average in the coupling's effect on the formation energy.", "The hull is built from a list of measured and predicted phases of these elements, in the same method. Most of those were relaxed by a learned potential and then loosely by DFT, which in a few left the potential's cell as it was.", "In our tests the cohesive energies of 22 transition metals missed by 0.4 eV per atom on average, and a compound carries its elements' errors in proportion.", "The states at the Fermi level are averaged over about 0.1 eV.", "The formation energy is relative to fcc Au, α-Ga and rhombohedral Sb."], "values": {"formation_energy_eV_per_atom": -0.05, "energy_above_hull_meV_per_atom": 121, "cohesive_energy_eV_per_atom": 2.99, "band_gap_eV": 0.0, "states_at_fermi_level_per_eV_per_atom": 0.3, "unenhanced_sommerfeld_coefficient_mJ_per_K2_per_mol_of_atoms": 0.72, "density_g_per_cm3": 9.48, "volume_Å3_per_atom": 22.69, "magnetic_order": "none", "formation_energy_with_spin_orbit_eV_per_atom": -0.063, "band_gap_with_spin_orbit_eV": 0.0, "states_at_fermi_level_with_spin_orbit_per_eV_per_atom": 0.31, "dimensions_of_bonding": 3, "is_polar": false, "nearest_neighbours_Å": {"Ga–Ga": 2.53, "Au–Ga": 2.61, "Au–Sb": 2.72}, "neighbours": {"Au": "3 Ga (2 at 2.61 and 1 at 2.67 Å), 3 Sb (1 at 2.72, 1 at 2.86 and 1 at 2.99 Å) and 1 Au at 2.85 Å", "Ga": "2 Ga at 2.53 and 3.07 Å, 3 Au (2 at 2.61 and 1 at 2.67 Å) and 1 Sb at 3.17 Å", "Sb": "3 Au (1 at 2.72, 1 at 2.86 and 1 at 2.99 Å), 2 Sb at 3.04 and 3.07 Å and 1 Ga at 3.17 Å"}, "lowest_mixture_of_other_formulas": [{"formula": "Au3Ga2", "space_group": "Pnma", "share_of_atoms": 0.417, "formation_energy_eV_per_atom": -0.187, "structure_is_from": "Alexandria"}, {"formula": "GaSb", "space_group": "F-43m", "share_of_atoms": 0.333, "formation_energy_eV_per_atom": -0.235, "structure_is_from": "the Materials Project"}, {"formula": "AuSb2", "space_group": "Pa-3", "share_of_atoms": 0.25, "formation_energy_eV_per_atom": -0.059, "structure_is_from": "the Materials Project"}], "energy_above_that_mixture_meV_per_atom": 121}, "structure": {"cell": {"a": 4.056, "b": 5.251, "c": 6.584, "alpha": 85.39, "beta": 76.92, "gamma": 89.44}, "sites": [["Au", "2i", 0.171, 0.4777, 0.2879], ["Ga", "2i", 0.3867, 0.774, 0.5427], ["Sb", "2i", 0.2715, 0.2108, 0.9419]], "relaxed_in": "r²SCAN", "before_relaxation": {"source": "a calculated one from the Alexandria database", "space_group": "P-1", "cell": {"a": 4.128, "b": 5.191, "c": 6.569, "alpha": 89.4, "beta": 78.36, "gamma": 88.52}, "sites": [["Au", "2i", 0.1807, 0.4963, 0.2864], ["Ga", "2i", 0.3502, 0.7896, 0.5877], ["Sb", "2i", 0.2817, 0.205, 0.9205]]}}, "notes_on_the_results": {"notes": ["Another structure of this formula, one built by analogy with a form of AuTlSb, in space group Pna2_1, lies 27 meV per atom below the crystal. That structure has a formation energy of −0.077 eV per atom and 23.1 Å³ per atom, and is listed with 24 atoms in its primitive cell. On its own mesh of k-points, that structure's gap is zero in r²SCAN.", "No lower state came from starting with parallel spins."]}, "run_times": {"relaxation_and_ground_state": ["The learned potential PET-MAD, first guess at the structure, which DFT may not use (6 atoms): 11 s on 4 vCPUs (AMD EPYC).", "Our DFT code, r²SCAN single point, 2 runs (6 atoms): 19 s (72 k-points, spin-polarised) and 21 s (270 k-points, light settings) on 4 vCPUs (Intel Xeon).", "Our DFT code, r²SCAN single point, 3 runs (6 atoms): from 10 s (270 k-points, spin-polarised, light settings) to 14 s (650 k-points) on 16 vCPUs (Intel Xeon), summing to 34 s.", "Our DFT code, r²SCAN relaxation, 2 runs (6 atoms): 32 s (320 k-points, 9 steps) and 2.4 min (650 k-points, 14 steps) on 16 vCPUs (Intel Xeon).", "Our DFT code, r²SCAN single point with band energies (6 atoms, 350 k-points, bands at 834 k-points): 29 s on 16 vCPUs (Intel Xeon).", "Our DFT code, r²SCAN single point with density of states (6 atoms, 144 k-points, 1,152-point k-mesh for the density of states): 10 s on 16 vCPUs (Intel Xeon).", "Our DFT code, r²SCAN+SOC single point with density of states (6 atoms, 144 k-points, 1,152-point k-mesh for the density of states): 76 s on 16 vCPUs (Intel Xeon).", "Together these used 89 vCPU-minutes."]}}